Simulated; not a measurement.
{"property": "binding of a point defect to a dislocation", "host": "Si", "host_structure": "diamond-cubic", "dislocation": "30° Shockley partial", "burgers_vector": "1/6⟨112⟩, 2.22 Å long", "line": "⟨110⟩", "glide_plane": "{111}", "form": "glide set, with its core atoms paired along the line", "defect": "Ag in place of Si", "series": ["Substitutes for Si, and its vacancy, at the 30° Shockley partial in Si, by defect", "Ag in place of Si at the dislocations of Si, by dislocation", "Substitutional Ag at the 30° Shockley partial in diamond-cubic elements, by host"], "definition": "The defect's energy in the perfect crystal less that at its best place found at the core, each over the same cell without it, so that a positive value means attraction. The defect is defined by the atoms added and removed, and may take any shape. The main value has the Fermi level at the middle of each method's own gap, and on each side the charge that HSE06 makes stable there, among those found. The cores' own bands keep their filling.", "cell": "A periodic cell of 576 atoms, 15.4 Å long along the line, has two straight dislocations of opposite sign, joined by a ribbon of intrinsic stacking fault. Each lies 18 Å from the nearest other, and the cell was strained to cancel its mean stress, except along the line. One dislocation takes the defect.", "method": "Plane-wave PAW DFT in our DFT code, at 0 K, with no vibrations or spin–orbit coupling. Every run has a cutoff of 330 eV (the middle of its fade, and below the program's default for many elements) and Gaussian smearing of 0.01 eV. r²SCAN relaxed the structures, at its own lattice. The values in HSE06 and a dielectric-dependent r²SCAN hybrid (8.5% exact exchange, which is 1/ε∞ in r²SCAN) are single points on those. Each supercell's energy follows our DFT code's search for lower electronic states, magnetic ones included. The reference is a perfect supercell of 576 atoms with the same length along the line. Forces are under 0.02 eV/Å, at the k-point (¼, ¼, ¼). Charged cells have Kumagai and Oba's correction, with r²SCAN's static permittivity (a mean of 11.7), and the two cells are aligned by the potential at the atoms farthest from the cores. A charge counts only where our own test finds its carriers bound to the defect, and not spread through the cell or along a core. A carrier that only a hybrid's own relaxation would trap is missed.", "search": "At the core the learned potential PET-MAD made 79 relaxations, from unlike sites and from random leaps. At each charge of the main search another learned potential relaxed 59 starts. DFT relaxed 14 structures: the lowest of those and some sites picked for their strain or bonding, and at other charges its own lowest and some with a bond opened. The perfect crystal was searched likewise, with 11 in DFT.", "known_errors": "This kind of calculation missed its small check against measurements. In Si, r²SCAN binds neutral O 44% and neutral B 90% more strongly than measured, and neutral Au 53% more weakly, though measurements average over sites. A weaker check of sites, mostly against images of nitride alloys, passed with 9 of 10: in eight cases in GaN, AlN and diamond (four from one experiment) r²SCAN puts the solute on the observed side of the core, as its size alone would, and in GaN it picks the dislocation that gathers more Al, but not the one that gathers more Mg. Binding energies in other hosts, and the charge levels, are unchecked. In 15 repeats, a cell with 1.8 times the atoms changed r²SCAN's binding by 0.025 eV (3%) on average, and by up to 0.08 eV (20%) for a charged dopant in GaAs. In 5, a longer line changed it by 0.016 eV (1%) on average. In 29 random cases, two searches from different seeds, one twice as wide and neither with exchanges of atoms, gave main values within 0.05 eV in 25. For a vacancy and an interstitial in SiC they differed by 0.6 and 0.7 eV (19 and 66%). In 6 cases the energy at some charge differed by over 0.1 eV, so the other charges and the levels are less sure. On 67 bindings in 14 semiconductors, r²SCAN in VASP differed by 0.024 eV (2%) on average, and at most by 0.18 eV (43%), for Cu in InP. That leaves out five in which VASP ended in another spin state, and those in which it gave no value. In 58 tests of r²SCAN, PBEsol and RPBE on small cells, these settings gave forces within 0.5% of those at 600 eV with the default cores.", "charge": {"at_the_core": -1, "in_the_perfect_crystal": 0}, "binding_energy_eV": {"r²SCAN": 1.35, "HSE06": 1.41, "dielectric-dependent r²SCAN hybrid": 1.37}, "agreement": "All find attraction. They span 0.06 eV, or 4% of their mean size.", "by_charge": {"+3": {"r²SCAN at the core": "leaves holes in a band", "r²SCAN in the perfect crystal": "4 Si at 2.48–2.49 Å, 0.0 μB, and metastable, as freeing carriers to a band gains 0.32 eV"}, "+2": {"r²SCAN at the core": "not calculated", "r²SCAN in the perfect crystal": "4 Si at 2.47–2.49 Å, 1.0 μB, and metastable, as freeing carriers to a band gains 0.10 eV"}, "+1": {"r²SCAN at the core": "4 Si at 2.46–2.50 Å, 0.0 μB", "r²SCAN in the perfect crystal": "4 Si at 2.45–2.46 Å, 0.0 μB", "binding_eV": {"r²SCAN": 1.27, "HSE06": 1.42}}, "0": {"r²SCAN at the core": "4 Si at 2.45–2.48 Å, 1.0 μB", "r²SCAN in the perfect crystal": "4 Si at 2.46 Å, 3.0 μB", "binding_eV": {"r²SCAN": 1.28, "HSE06": 1.36}}, "−1": {"r²SCAN at the core": "4 Si at 2.42–2.45 Å, 0.0 μB", "r²SCAN in the perfect crystal": "4 Si at 2.42 Å, 0.0 μB", "binding_eV": {"r²SCAN": 1.51, "HSE06": 1.62}}, "−2": {"r²SCAN at the core": "not calculated", "r²SCAN in the perfect crystal": "4 Si at 2.40–2.41 Å, 1.0 μB, and metastable, as freeing carriers to a band gains 0.13 eV"}}, "charge_levels": {"about": "Transitions between the charges that count, in eV above the perfect crystal's valence edge, so with no shallow, hydrogen-like ones. HSE06 has only the charges that r²SCAN makes stable in or near its gap, at the core or in the crystal. The core's are given only within the window in which the clean core stays neutral, as judged by the clean array's bands and by opening a bond to trap two carriers.", "r²SCAN": {"crystal's_gap": 0.77, "in_the_perfect_crystal": {"+1/0": 0.08, "0/−1": 0.55}, "window": [0.14, 0.73], "at_the_core": {"0/−1": 0.32}, "binding_eV_with_the_Fermi_level_at_the_window's_ends": [1.28, 1.51]}, "HSE06": {"crystal's_gap": 1.15, "in_the_perfect_crystal": {"+1/0": 0.16, "0/−1": 0.78, "−1/−2": 1.13}, "window": [0.16, 1.11], "at_the_core": {"+1/0": 0.22, "0/−1": 0.52}, "binding_eV_with_the_Fermi_level_at_the_window's_ends": [1.42, 1.62]}}, "by_place": {"about": "r²SCAN's binding at each unlike place that it relaxed, with the charge −1 there and in the perfect crystal.", "columns": ["x from the core's middle (Å)", "y", "the clean site's volume (% over the crystal's)", "nearest atoms", "binding (eV)"], "rows": [[2.0, -0.2, 8.2, "4 Si at 2.42–2.45 Å", 1.51], [-1.8, -0.1, 8.3, "4 Si at 2.42–2.45 Å", 1.37], [-0.1, 0.8, 1.1, "5 Si at 2.40–2.95 Å", 0.85], [-1.1, 3.8, -5.0, "4 Si at 2.38–2.42 Å", 0.14], [-9.5, -8.8, 0.1, "4 Si at 2.42 Å", 0.04, "between the dislocations"]]}, "structures_in_r²SCAN": {"about": "Of the main states. Atoms are given in Å from the guest, with z along the line, and at the core y normal to {111}. The crystal's nearest neighbours are 2.36 Å apart. A Löwdin charge depends on its basis, and suits only a comparison of the two places.", "clean_core": {"period_ang": 7.7, "in_7.70_ang_of_line": {"rings_of_3_4_5_or_7_atoms": {"5": 3}, "atoms_without_their_four_usual_neighbours": {}}, "shortest_and_longest_bonds_ang": {"Si–Si": [2.31, 2.46]}, "least_and_greatest_bond_angle_deg": [90, 126]}, "at_the_core": {"ang_from_the_core's_middle": 2.0, "side": "level with its middle", "clean_site's_Voronoi_volume_percent_over_the_crystal's": 8.2, "clean_site's_neighbours": {"Si": 4}, "electron's_potential_energy_at_the_clean_site_over_the_far_atoms'_eV": -0.14, "nearest_atoms": "4 Si at 2.42–2.45 Å", "ang_off_its_site": 0.03, "host_atoms_that_moved_over_0.3_bonds": 0, "Lowdin_charge_e": 0.73, "moment_added_to_the_cell_muB": 0.0, "charge_correction_eV": 0.06, "atoms": ["Ag 0.00 0.00 0.00", "Si -0.36 -2.30 -0.66", "Si 1.27 0.72 -1.95", "Si -1.91 0.92 1.20", "Si 1.22 0.99 1.88", "Si 0.84 -3.04 1.32", "Si -1.89 3.17 0.42", "Si 0.15 0.06 3.76", "Si 3.35 0.04 1.71", "Si 1.36 3.10 -1.80", "Si 0.22 -0.02 -3.95", "Si 0.30 3.98 0.15", "Si -0.21 -2.27 3.30", "Si -3.98 0.02 0.71", "Si 3.44 -0.01 -2.14", "Si 0.88 -3.16 -2.45", "Si -2.56 -3.11 -0.89", "Si 1.39 3.29 2.09", "Si 3.12 -2.32 1.48", "Si -1.93 1.04 3.59"]}, "in_the_perfect_crystal": {"nearest_atoms": "4 Si at 2.46 Å", "ang_off_its_site": 0.0, "host_atoms_that_moved_over_0.3_bonds": 0, "Lowdin_charge_e": 0.69, "moment_added_to_the_cell_muB": 3.0, "guest's_Hirshfeld_moment_muB": 0.48, "relaxation_volume_from_the_cell's_pressure_ang3": 4.9, "atoms": ["Ag 0.00 0.00 0.00", "Si 1.16 -0.83 2.00", "Si 1.16 -0.83 -2.01", "Si 0.00 2.46 0.00", "Si -2.32 -0.82 0.00", "Si 0.00 0.00 3.86", "Si 0.00 0.00 -3.86", "Si -1.12 3.16 1.93", "Si -3.35 0.00 1.93", "Si 2.23 3.15 0.00", "Si -1.12 3.16 -1.94", "Si 3.35 0.00 1.93", "Si -3.35 0.00 -1.94", "Si 3.35 0.00 -1.93", "Si -2.23 -3.16 0.00", "Si 1.12 -3.16 1.93", "Si 1.12 -3.16 -1.93"]}}, "run_times": ["r²SCAN relaxation of the host alone in the dipole's cell, with a search for lower electronic states, in our DFT code (576 atoms): 293 s on 32 vCPUs (AMD EPYC).", "a search of a defect's sites and shapes, with the learned potential PET-MAD, 2 runs (576 atoms): 321 to 326 s each on 16 vCPUs (AMD EPYC, Intel Xeon).", "r²SCAN relaxation of the defect in the dipole's cell, with a search for lower electronic states, in our DFT code, 14 runs (576 atoms): 41 to 62 s each on one H100.", "relaxations with a learned potential, and not DFT, 10 runs (576 atoms): 3 to 19 s each on one shared H100.", "HSE06 single point of the defect in the dipole's cell, with a search for lower electronic states, in our DFT code, 3 runs (576 atoms): 52 to 57 s each on one H100.", "HSE06 single point of the host alone in the dipole's cell, with a search for lower electronic states, in our DFT code (576 atoms): 46 s on one H100.", "r²SCAN relaxation of carriers that the clean core traps, in the dipole's cell, with a search for lower electronic states, in our DFT code, 2 runs (576 atoms): 335 to 360 s each on 32 vCPUs (AMD EPYC).", "dielectric-dependent r²SCAN hybrid single point of the defect in the dipole's cell, with a search for lower electronic states, in our DFT code (576 atoms): 66 s on one H100.", "dielectric-dependent r²SCAN hybrid single point of the host alone in the dipole's cell, with a search for lower electronic states, in our DFT code (576 atoms): 57 s on one H200.", "r²SCAN relaxation of the host alone in the perfect supercell, with a search for lower electronic states, in our DFT code (576 atoms): 321 s on 32 vCPUs (AMD EPYC).", "r²SCAN relaxation of the defect in the perfect supercell, with a search for lower electronic states, in our DFT code, 11 runs (576 atoms): 48 to 95 s each on one H100.", "HSE06 single point of the defect in the perfect supercell, with a search for lower electronic states, in our DFT code, 6 runs (576 atoms): 55 to 414 s each on one H100.", "HSE06 single point of the host alone in the perfect supercell, with a search for lower electronic states, in our DFT code (576 atoms): 47 s on one H100.", "dielectric-dependent r²SCAN hybrid single point of the defect in the perfect supercell, with a search for lower electronic states, in our DFT code (576 atoms): 101 s on one H100.", "dielectric-dependent r²SCAN hybrid single point of the host alone in the perfect supercell, with a search for lower electronic states, in our DFT code (576 atoms): 56 s on one H200."]}